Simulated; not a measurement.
{"series": "Films of ScPtGa (space group Pnma) with diffuse faces", "what_changes": "the face and the current's direction", "about": "These values are gathered from the members' own records, and the series may have further members that aren't given here. A pair of members is compared in the methods that have both. The methods disagree on it if two put it in opposite orders, each by more than any stated margin, and it's otherwise too close to tell if one is within that margin. Signs are counted likewise. A percentage is null where the mean size is within the margin. Agreement between methods doesn't show that they're right.", "quantities": [{"quantity": "the resistivity at 10 nm and 295 K, in µΩ cm", "methods_and_checks": ["Plane-wave PAW DFT, on perfect crystals, each at its functional's own 0 K lattice. Each film or square line is a flawless single crystal at 295 K, with the bulk's bands, and with walls that are assumed to scatter every electron diffusely. Grain boundaries, liners, surface states and confinement are left out, so the narrowest widths only show that model's limit. It's solved in the relaxation-time approximation, in which each state takes the transport time of the nearest patch of the Fermi surface in the bulk's full Boltzmann solution for scattering by phonons. A mean is over 192 evenly spread orientations, as for long grains in series. This model passed its lab check on elemental metals' films. With diffuse faces the main method differed from 16 measured rises in resistivity of thin single-crystal films, of 6 elemental metals and nearly all from one laboratory, by 39% on average (12 too low), where our limit for passing is 50%, and gave about half of the one magnet's. It differed from 12 less certain values by a factor of 1.5 on average. An earlier study of this model missed a stricter limit on more films. Lines are unchecked. No compound has a firm check. The indices count a conventional cell whose a, b and c are 6.37, 4.34 and 7.51 Å."], "members": [{"member": "(001), with the current along [010]", "r²SCAN": 33.0, "PBEsol": 33.1, "RPBE": 36.0, "r²SCAN with spin–orbit coupling": 36.9}, {"member": "(001), with the current at right angles to [010]", "r²SCAN": 24.6, "PBEsol": 25.0, "RPBE": 25.3, "r²SCAN with spin–orbit coupling": 25.5}, {"member": "(100), with the current along [010]", "r²SCAN": 32.6, "PBEsol": 32.9, "RPBE": 36.1, "r²SCAN with spin–orbit coupling": 36.2}, {"member": "(100), with the current at right angles to [010]", "r²SCAN": 49.0, "PBEsol": 51.1, "RPBE": 54.5, "r²SCAN with spin–orbit coupling": 59.5}, {"member": "(010), with the current along [100]", "r²SCAN": 25.4, "PBEsol": 25.9, "RPBE": 26.1, "r²SCAN with spin–orbit coupling": 26.8}, {"member": "(010), with the current at right angles to [100]", "r²SCAN": 53.2, "PBEsol": 55.5, "RPBE": 57.8, "r²SCAN with spin–orbit coupling": 65.6}, {"member": "(110), with the current along [001]", "r²SCAN": 53.5, "PBEsol": 55.7, "RPBE": 58.3, "r²SCAN with spin–orbit coupling": 65.4}, {"member": "(110), with the current at right angles to [001]", "r²SCAN": 30.2, "PBEsol": 30.7, "RPBE": 31.8, "r²SCAN with spin–orbit coupling": 32.5}, {"member": "(101), with the current along [010]", "r²SCAN": 33.6, "PBEsol": 33.7, "RPBE": 36.8, "r²SCAN with spin–orbit coupling": 37.4}, {"member": "(101), with the current at right angles to [010]", "r²SCAN": 45.1, "PBEsol": 46.6, "RPBE": 48.5, "r²SCAN with spin–orbit coupling": 53.2}, {"member": "(011), with the current along [100]", "r²SCAN": 25.4, "PBEsol": 25.9, "RPBE": 26.1, "r²SCAN with spin–orbit coupling": 26.6}, {"member": "(011), with the current at right angles to [100]", "r²SCAN": 50.2, "PBEsol": 52.0, "RPBE": 54.7, "r²SCAN with spin–orbit coupling": 60.6}, {"member": "(111), with the current along [1-10]", "r²SCAN": 29.7, "PBEsol": 30.2, "RPBE": 31.2, "r²SCAN with spin–orbit coupling": 31.9}, {"member": "(111), with the current at right angles to [1-10]", "r²SCAN": 50.5, "PBEsol": 52.3, "RPBE": 55.1, "r²SCAN with spin–orbit coupling": 61.2}], "agreement": {"margin": 0.4, "all methods": {"on_each_member's_sign": {"agree": 14, "disagree": 0}, "on_each_pair's_order": {"agree": 86, "disagree": 0, "too_close_to_tell": 5}}, "PBEsol against r²SCAN": {"on_each_member's_sign": {"agree": 14, "disagree": 0}, "on_each_pair's_order": {"agree": 87, "disagree": 0, "too_close_to_tell": 4}, "mean_difference": 1.04, "mean_absolute_difference_as_percent_of_the_mean_size": 2.7, "mean_absolute_difference_in_changes_between_members_as_percent_of_their_mean_size": 7.4}, "RPBE against r²SCAN": {"on_each_member's_sign": {"agree": 14, "disagree": 0}, "on_each_pair's_order": {"agree": 86, "disagree": 0, "too_close_to_tell": 5}, "mean_difference": 3.02, "mean_absolute_difference_as_percent_of_the_mean_size": 7.9, "mean_absolute_difference_in_changes_between_members_as_percent_of_their_mean_size": 15.3}, "r²SCAN with spin–orbit coupling against r²SCAN": {"on_each_member's_sign": {"agree": 14, "disagree": 0}, "on_each_pair's_order": {"agree": 87, "disagree": 0, "too_close_to_tell": 4}, "mean_difference": 5.95, "mean_absolute_difference_as_percent_of_the_mean_size": 15.5, "mean_absolute_difference_in_changes_between_members_as_percent_of_their_mean_size": 39.1}}}]}